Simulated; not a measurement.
{"formula": "SrPuI4", "space_group": "C2/m", "property": "electric field gradients and quadrupole couplings", "method": {"name": "r²SCAN+rVV10", "program": "dft", "known_error": "In our tests on 74 crystals, none a known magnet or with a U, 83 quadrupole couplings lay typically 10% from the measured ones, but small ones can be far off, and in four salts with nearly degenerate d orbitals Fe's Mössbauer splittings were mostly 1.6 to 3 times too large."}, "notes": ["The gradients are for atoms at rest. Vzz is the tensor's principal value of largest size. A coupling is the size of eQVzz/h, for the isotope's tabulated quadrupole moment Q (Stone, IAEA, INDC(NDS)-0833, 2021). A site's number counts its element's sites in the structure's order.", "Spin–orbit coupling is left out, which can move the gradients at and beside Pu and I. In our tests it moved some heavy elements' by next to nothing, and Bi's in Bi₂Se₃ by over half.", "The gradients are those of the magnetic state, whose order, uneven filling of the orbitals or slight distortion can give a site a gradient or an asymmetry that the structure's symmetry forbids. Where it makes a site's atoms differ, the largest is given. An NQR line leaves out the hyperfine field of that order, which would split it.", "The remaining notes are on the crystal's structure and ground state.", "A partly filled 5f shell has several states in r²SCAN, and a calculation can end in one that is up to 0.1 eV per atom above the lowest, with another gap and another ranking of the magnetic orders. In our tests, r²SCAN's volumes for metals with moments on plutonium ran from 6% too small to 10% too large. In our tests, r²SCAN put plutonium's dihalides, Pu₂Cl₅ and Pu₂Br₅ 50 to 150 meV per atom below mixtures of the metal and the trihalide. That is doubtful, since a study of the phase diagram of Pu and PuCl₃ found no lower chloride (Los Alamos report LADC-5728).", "The ground state's moments on plutonium are the spins alone, without the orbital moments that spin–orbit coupling brings. The real moments on plutonium, and their order, may be quite different, and in many such metals they vanish.", "DFT can miss strong correlation in the 5f bands of plutonium, so the real states at the Fermi level may be quite different.", "Without a U, r²SCAN+rVV10 can turn an insulating oxide or halide with moments into a metal.", "r²SCAN+rVV10 can give a metal moments that are too large, or that the real one lacks, and can choose the wrong order."], "caution": "Some of these results are doubtful; see the notes after them.", "values": {"sites": {"Sr": {"Vzz_1e21_V_per_m2": 0.87, "asymmetry": 0.55, "isotope": "87Sr", "quadrupole_coupling_size_MHz": 6.45, "highest_NQR_line_MHz": 1.05}, "Pu": {"Vzz_1e21_V_per_m2": null}, "I1": {"Vzz_1e21_V_per_m2": -2.06, "asymmetry": 0.88, "Vzz_axis": "at 60° to its shortest bond (to Pu)", "isotope": "127I", "quadrupole_coupling_size_MHz": 34.3, "highest_NQR_line_MHz": 9.26}, "I2": {"Vzz_1e21_V_per_m2": 1.69, "asymmetry": 0.24, "Vzz_axis": "at 29° to its shortest bond (to Pu)", "isotope": "127I", "quadrupole_coupling_size_MHz": 28.1, "highest_NQR_line_MHz": 8.33}}}, "structure": {"cell": {"a": 14.219, "b": 4.645, "c": 8.128, "beta": 101.02}, "sites": [["Sr", "2a", 0, 0, 0], ["Pu", "2d", 0, 0.5, 0.5], ["I", "4i", 0.1289, 0, 0.3798], ["I", "4i", 0.3693, 0, 0.1284]], "relaxed_in": "r²SCAN+rVV10", "starting_structure": "a calculated one from the Alexandria database"}, "ground_state": {"method": "r²SCAN+rVV10", "program": "dft", "energy_above_hull_meV_per_atom": 58, "magnetic_order": "ferromagnetic", "kind_of_order_is_decided_in_this_method": false}, "notes_on_the_results": {"notes": ["In 10²¹ V/m², Vzz comes out as −7.42 (asymmetry 0.83) at Pu. That isn't given as a value, since the f shell may be partly filled, and this calculation can't be relied on for which of its orbitals are filled.", "By Löwdin's projections, I1's p orbital along the axis of Vzz holds 1.77 electrons, and the two across it 1.74 each on average; I2's p orbital along the axis of Vzz holds 1.75 electrons, and the two across it 1.78 each on average. These counts move charge from anions to cations, so they compare only between sites with like neighbours, and to about 0.03 electron. In our tests an imbalance of under 0.2 electron followed the gradient poorly.", "At Sr, a coarser mesh of k-points may change the gradient by up to a quarter, or by 0.04 × 10²¹ V/m² where it is small.", "Where the asymmetry is near 1, Vzz's sign and axis say little.", "The remaining notes are on the crystal's structure and ground state.", "The crystal lies 58 meV per atom above another structure of this formula, one built by analogy in space group C2/c.", "The magnetic order is undecided, since the lowest states are too close to rank with confidence.", "Spin–orbit coupling takes the ground state's density of states at the Fermi level from 0.10 to 0.16 per eV per atom."]}, "run_times": {"this_property": ["r²SCAN+rVV10 single point with electric field gradients, 2 runs (6 atoms, spin-polarised): 2.9 min (784 k-points) and 5.4 min (1,600 k-points) on 16 vCPUs (Intel Xeon).", "r²SCAN+rVV10 single point (6 atoms, 392 k-points, spin-polarised): 2.2 min on 16 vCPUs (Intel Xeon).", "Together these used 2.8 vCPU-hours."]}}